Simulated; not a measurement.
{"formula": "La4MgCo", "space_group": "F-43m", "property": "surface energy and work function", "of": {"face": "(1 1 0)", "terminations": ["La6Mg2Co2, with Mg at 1.55 Å beneath it as cut", "Mg, with 5 La at 0.34 Å beneath it as cut"]}, "method": {"name": "r²SCAN on a slab", "program": "dft", "known_error": "In our r²SCAN tests, work functions were 0.2 eV too low on average and up to 0.7 (37 faces of 16 crystals), and five elements' mean surface energies within 21% of measurement; compounds' are untested."}, "notes": ["The slab has no spin, so any moment that Co would take up at the face is left out.", "The surface stress is rough: in our test on one face of a metal, it went from 0.8 to 1.9 N/m with the mesh and the thickness.", "The cut breaks 20.4 La–La (3.59 to 3.84 Å), 7.0 La–Co (2.89 to 3.58 Å), 7.0 La–Mg (3.47 to 3.68 Å) and 2.1 Mg–Mg (3.11 Å) bonds per nm², for the two new faces together.", "The slab's two sides differ, so its energy and stress are their means, and any pair of numbers is in the order of the terminations.", "The slab is bare and stoichiometric. A learned potential (PET-OMat) chose its cut and starting positions, from which r²SCAN relaxed it, with its middle held. A reconstruction may have been missed, and no other thickness was tried.", "The remaining notes are on the crystal's structure and ground state.", "r²SCAN puts the magnetic metals Cr, Fe and Co too low in energy beside many of their compounds, so one that has been made can seem unstable, most of all where that element is among its competing phases."], "caution": "Some of these results are doubtful; see the notes after them.", "values": {"mean_surface_energy_J_per_m2": 0.78, "work_function_eV": [2.75, 2.82], "mean_tensile_surface_stress_averaged_over_directions_N_per_m": 0.4, "outer_atoms_move_out_from_slab_middle_A": [{"La": {"least": -0.33, "greatest": 0.34}, "Mg": -0.03, "Co": -0.61}, {"Mg": 0.04}]}, "structure": {"cell": {"a": 14.185}, "sites": [["La", "16e", 0.0933, 0.0933, 0.0933], ["La", "24f", 0.3089, 0, 0], ["La", "24g", 0.5624, 0.25, 0.25], ["Mg", "16e", 0.3275, 0.3275, 0.3275], ["Co", "16e", 0.8898, 0.8898, 0.8898]], "relaxed_in": "r²SCAN", "starting_structure": "a calculated one from the Materials Project", "slab": {"atoms": 72, "thickness_A": 15.0, "surface_cell": {"a": 10.03, "b": 14.18, "gamma": 90.0}}}, "ground_state": {"method": "r²SCAN", "program": "dft", "energy_above_hull_meV_per_atom": 19, "magnetic_order": "none"}, "notes_on_the_results": {"notes": ["Relaxing forms new La–Co bonds of 2.18 Å in place of severed ones.", "It moves La atoms by up to 1.2 Å, so the values are of a face that has rearranged, and may no longer end as it was cut.", "Another cut of this face gives 0.86 J/m²."]}, "run_times": {"this_property": ["The learned potential PET-OMat, first guess at the structure, which DFT may not use (24 atoms): 8 s on 4 vCPUs (AMD EPYC).", "The learned potential PET-OMat, screening and relaxations of candidate slabs, 3 runs (at most 112 atoms): from 53 s (1 face) to 3.9 min (8 faces) on 16 vCPUs, summing to 6.3 min.", "r²SCAN relaxation in a fixed cell, 6 runs (cell with vacuum): from 2.2 min (48 atoms, 16 k-points, 6 steps) to 15 min (96 atoms, 8 k-points, 9 steps) on 16 vCPUs (Intel Xeon), summing to 49 min.", "r²SCAN single point, 10 runs: from 2.4 min (48 atoms, 36 k-points, cell with vacuum) to 10 min (48 atoms, 180 k-points) on 16 vCPUs, summing to 57 min.", "Together these used 30 vCPU-hours.", "These runs were for 6 cuts of its faces together."]}}